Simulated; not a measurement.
{"formula": "MgPt5Sn", "space_group": "P4/mmm", "property": "relaxed structure and formation energy", "method": {"name": "r²SCAN", "program": "our DFT code", "known_error": "On alloys and other crystals with few anions or none in our tests, it missed measured formation enthalpies by 0.05 eV per atom and volumes by 1.5% on average. Its competing phases and elements may have used any of our builds. Put on one zero, their energies agreed within 0.13 meV per atom in nine of ten, but about one magnetic run in fifty ended in another state."}, "notes": ["A learned potential took the relaxation's first steps, and DFT finished it. No distortion of lower symmetry was looked for, except any that an order of spins or orbitals brings, so the crystal may be unstable against one.", "The values with spin–orbit coupling rest on a further run, with no atom moved. All the others leave it out. In our tests on six compounds, our DFT code and VASP differed by 0.01 eV per atom on average in the coupling's effect on the formation energy.", "The hull is built from a list of measured and predicted phases of these elements, in the same method. Most of those were relaxed by a learned potential and then loosely by DFT, which in a few left the potential's cell as it was.", "In our tests the cohesive energies of 22 transition metals missed by 0.4 eV per atom on average, and a compound carries its elements' errors in proportion.", "The states at the Fermi level are averaged over about 0.1 eV.", "A label such as Pt1 counts that element's sites, in the structure's order.", "The formation energy is relative to hcp Mg, fcc Pt and grey Sn.", "Our list of phases has no other structure of this formula, so none was compared.", "r²SCAN puts grey tin, the reference for Sn, about 0.1 eV per atom too far below white tin, the metal (against the real difference in Mehl et al., arXiv:2010.07168). So a metal's formation energy can be about 0.1 eV too high for each Sn atom, as our fit to measured intermetallics also finds, with a wide scatter. That changes its energy above the hull only where elemental Sn is a competing phase."], "structure": {"cell": {"a": 3.923, "c": 7.727}, "sites": [["Mg", "1a", 0, 0, 0], ["Pt", "1c", 0.5, 0.5, 0], ["Pt", "4i", 0, 0.5, 0.2559], ["Sn", "1d", 0.5, 0.5, 0.5]], "relaxed_in": "r²SCAN", "before_relaxation": {"source": "a calculated one from the Open Quantum Materials Database", "space_group": "P4/mmm", "cell": {"a": 3.957, "c": 7.767}, "sites": [["Mg", "1a", 0, 0, 0], ["Pt", "1c", 0.5, 0.5, 0], ["Pt", "4i", 0, 0.5, 0.2559], ["Sn", "1d", 0.5, 0.5, 0.5]]}}, "values": {"formation_energy_eV_per_atom": -0.52, "energy_above_hull_meV_per_atom": 46, "cohesive_energy_eV_per_atom": 5.29, "band_gap_eV": 0.0, "states_at_fermi_level_per_eV_per_atom": 0.59, "unenhanced_sommerfeld_coefficient_mJ_per_K2_per_mol_of_atoms": 1.38, "density_g_per_cm3": 15.61, "volume_Å3_per_atom": 16.99, "magnetic_order": "none", "formation_energy_with_spin_orbit_eV_per_atom": -0.483, "band_gap_with_spin_orbit_eV": 0.0, "states_at_fermi_level_with_spin_orbit_per_eV_per_atom": 0.63, "dimensions_of_bonding": 3, "is_polar": false, "nearest_neighbours_Å": {"Pt–Sn": 2.72, "Mg–Pt": 2.77}, "neighbours": {"Mg": "12 Pt (4 at 2.77 and 8 at 2.79 Å) [cuboctahedron]", "Pt1": "4 Mg at 2.77 Å and 8 Pt at 2.79 Å [cuboctahedron]", "Pt2": "2 Sn at 2.72 Å, 6 Pt (4 at 2.77 and 2 at 2.79 Å) and 2 Mg at 2.79 Å", "Sn": "8 Pt at 2.72 Å [distorted cube]"}, "shortest_distances_of_other_pairs_Å": {"Mg–Mg": 3.92, "Sn–Sn": 3.92}, "lowest_mixture_of_other_formulas": [{"formula": "MgPt6Sn", "space_group": "P4/mmm", "share_of_atoms": 0.429, "formation_energy_eV_per_atom": -0.516, "structure_is_from": "OQMD"}, {"formula": "MgPt12Sn3", "space_group": "P4/mmm", "share_of_atoms": 0.286, "formation_energy_eV_per_atom": -0.458, "structure_is_from": "Alexandria"}, {"formula": "Mg2Pt5Sn", "space_group": "Pbam", "share_of_atoms": 0.286, "formation_energy_eV_per_atom": -0.747, "structure_is_from": "Alexandria"}], "energy_above_that_mixture_meV_per_atom": 46}, "notes_on_the_results": {"notes": ["No lower state came from starting with parallel spins."]}, "run_times": {"relaxation_and_ground_state": ["The learned potential PET-MAD, first guess at the structure, which DFT may not use (7 atoms): 17 s on 4 vCPUs (AMD EPYC).", "Our DFT code, r²SCAN single point, 5 runs (7 atoms): from 10 s (72 k-points, spin-polarised) to 14 s (294 k-points, spin-polarised, light settings) on 4 vCPUs, summing to 58 s.", "Our DFT code, r²SCAN relaxation (7 atoms, 300 k-points, 5 steps): 11 s on 4 vCPUs (AMD EPYC).", "Our DFT code, r²SCAN relaxation (7 atoms, 810 k-points, 4 steps): 8 s on 16 vCPUs (Intel Xeon).", "Our DFT code, r²SCAN single point with band energies (7 atoms, 384 k-points, bands at 175 k-points): 21 s on 4 vCPUs (Intel Xeon).", "Our DFT code, r²SCAN single point with density of states (7 atoms, 144 k-points, 1,152-point k-mesh for the density of states): 22 s on 4 vCPUs (Intel Xeon).", "Our DFT code, r²SCAN+SOC single point with density of states (7 atoms, 144 k-points, 1,152-point k-mesh for the density of states): 19 s on 16 vCPUs (Intel Xeon).", "Together these used 16 vCPU-minutes."]}}